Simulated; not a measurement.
{"formula": "HgFe(SCN)4", "space_group": "I-4", "property": "electric field gradients and quadrupole couplings", "method": {"name": "r²SCAN", "program": "dft", "known_error": "These runs use the DFT code's usual PAW data, as the ground state did."}, "notes": ["The gradients are for atoms at rest. Vzz is the tensor's principal value of largest size. A coupling is the size of eQVzz/h, for the isotope's tabulated quadrupole moment Q (Stone, IAEA, INDC(NDS)-0833, 2021).", "Spin–orbit coupling is left out, which can move the gradients at and beside Hg. In our tests it moved some heavy elements' by next to nothing, and Bi's in Bi₂Se₃ by over half.", "We haven't compared a gradient at Hg with measurement, so the known error doesn't cover it.", "The remaining notes are on the crystal's structure and ground state.", "r²SCAN can choose the wrong magnetic order, or give one to a crystal that really has none."], "caution": "The crystal's structure or ground state is in some doubt; see the notes after the results.", "values": {"sites": {"Hg": {"Vzz_1e21_V_per_m2": 10.2, "asymmetry": 0.59, "Vzz_axis": "along c", "isotope": "201Hg", "quadrupole_coupling_size_MHz": 95.6, "highest_NQR_line_MHz": 50.5}, "Fe": {"Vzz_1e21_V_per_m2": 15.9, "asymmetry": 0.07}, "C": {"Vzz_1e21_V_per_m2": -3.56, "asymmetry": 0.14}, "N": {"Vzz_1e21_V_per_m2": -3.3, "asymmetry": 0.62, "isotope": "14N", "quadrupole_coupling_size_MHz": 1.63, "highest_NQR_line_MHz": 1.47}, "S": {"Vzz_1e21_V_per_m2": 19.5, "asymmetry": 0.73, "isotope": "33S", "quadrupole_coupling_size_MHz": 32.8, "highest_NQR_line_MHz": 17.8}}}, "structure": {"cell": {"a": 11.229, "c": 4.492}, "sites": [["Hg", "2a", 0, 0, 0], ["Fe", "2c", 0, 0.5, 0.25], ["C", "8g", 0.0747, 0.2751, 0.8852], ["N", "8g", 0.045, 0.3603, 0.015], ["S", "8g", 0.119, 0.1582, 0.6993]], "relaxed_in": "r²SCAN", "starting_structure": "a calculated one from the Materials Project"}, "ground_state": {"method": "r²SCAN", "program": "dft", "energy_above_hull_meV_per_atom": 298, "magnetic_order": "ferromagnetic", "kind_of_order_is_decided_in_this_method": false}, "notes_on_the_results": {"notes": ["The gradients are those of the magnetic state, whose order, uneven filling of the orbitals or slight distortion can give a site a gradient or an asymmetry that the structure's symmetry forbids. Where it makes a site's atoms differ, the largest is given. Vzz runs from −3.30 to −3.18 at N. An NQR line leaves out the hyperfine field of that order, which would split it.", "The remaining notes are on the crystal's structure and ground state.", "The magnetic order is undecided, since the lowest states are too close to rank with confidence.", "The gap depends on the order: in r²SCAN and on the same k-points, another state, with opposed spins and no net moment, has a gap that is 0.06 eV wider.", "A distortion to a lower symmetry strains the crystal by up to 0.2% and shifts atoms by up to 0.06 Å, which is averaged out in the structure that is given.", "Without a U, the gap in r²SCAN of a compound with moments on an open d shell can be several times too narrow."]}, "run_times": {"this_property": ["r²SCAN single point with electric field gradients (28 atoms, 96 k-points, spin-polarised): 1.7 min on 16 vCPUs (Intel Xeon)."]}}